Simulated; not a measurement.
{"formula": "CoPt2Zn", "space_group": "P4/mmm", "property": "electric field gradients and quadrupole couplings", "method": {"name": "r²SCAN", "program": "our DFT code", "known_error": "In our tests on 74 crystals, none a known magnet or with a U, 83 quadrupole couplings lay typically 10% from the measured ones, but small ones can be far off, and in four salts with nearly degenerate d orbitals Fe's Mössbauer splittings were mostly 1.6 to 3 times too large."}, "notes": ["The gradients are for atoms at rest. Vzz is the tensor's principal value of largest size. A coupling is the size of eQVzz/h, for the isotope's tabulated quadrupole moment Q (Stone, IAEA, INDC(NDS)-0833, 2021). The gradients are calculated with harder PAW data than usual, which can change the gradients at elements other than Pt by about a tenth.", "Spin–orbit coupling is left out, which can move the gradients at and beside Pt. In our tests it moved some heavy elements' by next to nothing, and Bi's in Bi₂Se₃ by over half.", "The gradient at Pt is what is left of large parts that cancel. In our repeats of gradients over 0.3 × 10²¹ V/m² that passed our other checks, our DFT code's and VASP's sizes differed by over a quarter at 3 of 36 sites of Pd and 12 of 55 of Pt.", "The gradients are those of the magnetic state, whose order, uneven filling of the orbitals or slight distortion can give a site a gradient or an asymmetry that the structure's symmetry forbids. Where it makes a site's atoms differ, the largest is given. An NQR line leaves out the hyperfine field of that order, which would split it.", "The remaining notes are on the crystal's structure and ground state.", "r²SCAN puts the magnetic metals Cr, Fe and Co too low in energy beside many of their compounds, so one that has been made can seem unstable, most of all where that element is among its competing phases.", "r²SCAN can give a metal moments that are too large, or that the real one lacks, and can choose the wrong order."], "caution": "Some of these results are doubtful; see the notes after them.", "structure": {"cell": {"a": 2.77, "c": 7.187}, "sites": [["Co", "1a", 0, 0, 0], ["Pt", "2h", 0.5, 0.5, 0.2474], ["Zn", "1b", 0, 0, 0.5]], "relaxed_in": "r²SCAN", "starting_structure": "a calculated one from the Alexandria database"}, "values": {"sites": {"Co": {"Vzz_1e21_V_per_m2": -6.22, "asymmetry": 0.0, "isotope": "59Co", "quadrupole_coupling_size_MHz": 63.1, "highest_NQR_line_MHz": 13.5}, "Zn": {"Vzz_1e21_V_per_m2": -2.18, "asymmetry": 0.0, "isotope": "67Zn", "quadrupole_coupling_size_MHz": 6.44, "highest_NQR_line_MHz": 1.93}}}, "ground_state": {"method": "r²SCAN", "program": "our DFT code", "energy_above_hull_meV_per_atom": 14, "magnetic_order": "ferromagnetic"}, "notes_on_the_results": {"notes": ["By Löwdin's projections, Pt's d orbitals hold 9.17 electrons, and dxy + dx²−y² − (dxz + dyz)/2 − dz² is −0.08, with z along the axis of Vzz. These counts move charge from anions to cations, so they compare only between sites with like neighbours, and to about 0.03 electron. A positive imbalance makes Vzz more positive, but uneven p orbitals, which aren't counted, often outweigh it.", "At Co and Zn, a coarser mesh of k-points may change the gradient by up to a quarter, or by 0.04 × 10²¹ V/m² where it is small."]}, "run_times": {"this_property": ["Our DFT code, r²SCAN single point with electric field gradients, 2 runs (4 atoms, spin-polarised, 800 eV cutoff): 54 s (7,056 k-points) and 2.5 min (17,600 k-points) on 16 vCPUs (AMD EPYC).", "Our DFT code, r²SCAN single point (4 atoms, 4,624 k-points, spin-polarised): 64 s on 4 vCPUs (AMD EPYC).", "Together these used 58 vCPU-minutes."]}}